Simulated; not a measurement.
{"property": "migration barrier of a dopant or an impurity", "host": "ZnTe", "host_structure": "zinc-blende", "guest": "Hf", "defect": "interstitial Hf", "charge": 1, "unpaired_electrons": 3, "choice_of_charge": "A rough first look in r²SCAN tried the charges +4, +3, +2, +1 and 0. This one was taken as the lowest of those over part of the gap. It needn't be the stable one at a given Fermi level.", "definition": "The highest point of the lowest path that was found on which the guest can travel without end in at least one direction, counted from the defect's lowest form (a form is a relaxed local minimum), at a fixed charge and spin. As for diffusion in equilibrium, the path needn't pass through that form, though a guest that starts there has to get out of it first. The guest may take a host atom's site while that atom stays beside it (within 3.3 Å for the lowest form, unless the path has a lower one, and about 4.7 Å on the way, or 0.3 Å more in the larger cell). It leaves out the energy to form the defect, and any trapping at others.", "method": "Plane-wave PAW DFT in our DFT code, on the host's r²SCAN lattice, with the supercell fixed and all atoms free. Forms were relaxed from many starts and joined by climbing-image elastic bands, in r²SCAN at 420 eV, in 64 sites with 2×2×2 k-points. The search then went on from its low forms and hops in 128 sites with one mean-value k-point. In all it took 150 relaxations and 56 bands in r²SCAN. r²SCAN's barrier is from single points on the deciding structures, at 520 eV with 2×2×2 k-points. HSE06's adds to each of those the change from r²SCAN to HSE06 in the 64-site cell, where both relaxed the forms and the bands. HSE06 had no search of its own. The number of unpaired electrons was held, and a path on which it changes could be lower. A charged cell has a uniform background, and no correction, which would nearly cancel in a barrier. There is no zero-point, thermal, spin–orbit or added dispersion term.", "known_errors": "Against measured barriers of interstitials, r²SCAN missed 13 in covalent semiconductors, mostly silicon, by 0.11 eV on average (at worst 0.75 too low); 5 of H, Li and He in TiO₂, SnO₂ and In₂O₃ by 0.42 eV on average (at worst 1.15 too low); and 10 loosely measured ones, most in nitrides, by 0.43 eV on average (at worst 1.15 too low). HSE06 did about as well. None was of a halogen or in HfO₂, ZrO₂ or Al₂O₃, and a measured barrier can include trapping or be along a harder direction. The search can miss a lower form or path. A second one, with other random starts and twice the effort, moved 3 of 97 barriers by over 0.1 eV. VASP, on the same structures, came within 0.02 eV of 18 r²SCAN barriers of closed-shell defects in hosts with a gap, on average, and 0.11 at worst.", "doubts": ["Some of these results are doubtful; see the notes after them."], "migration_barrier_eV": {"r2SCAN": 1.61, "HSE06": 1.76}, "r2SCAN_barrier_is_for_travel": "in all three dimensions", "directions": {"about": "These are r²SCAN's as relaxed, and those by extent count from form A. Directions and planes are in the conventional cell, and stand for their equivalents, which together may span more dimensions than one path does. All but the lowest had a lighter search, and so are upper bounds.", "r2SCAN_barriers_by_extent_of_travel_eV": {"in all three dimensions": 1.61}}, "path": {"about": "Structures and energies here are r²SCAN's as relaxed, before the final single points, and energies count from form A. A letter stands for all of a form's copies by symmetry, and a hop may be taken either way. Up to five of the lowest forms are listed, with those on the path. Other atoms than those named may lie well off their sites.", "forms": {"A": {"r2SCAN_energy_eV": 0.0, "is": "Hf between the sites. Nearest to the guest are 4 Zn at 2.80 to 2.81 Å and 6 Te at 3.09 to 3.10 Å."}, "B": {"r2SCAN_energy_eV": 1.01, "is": "Hf on a site of Zn, with a displaced Zn atom 2.8 Å from it. Nearest to the guest are 4 Te at 2.80 to 2.82 Å and 1 Zn at 2.81 Å."}, "C": {"r2SCAN_energy_eV": 1.06, "is": "Hf between the sites. Nearest to the guest are 3 Zn at 2.81 to 2.82 Å and 4 Te at 2.81 to 3.01 Å."}, "D": {"r2SCAN_energy_eV": 1.2, "is": "Hf between the sites. Nearest to the guest are 1 Te at 2.71 Å, 3 Zn at 2.81 to 2.84 Å and 3 Te at 2.94 to 2.97 Å."}, "E": {"r2SCAN_energy_eV": 1.34, "is": "Hf on a site of Zn, with a displaced Zn atom 3.0 Å from it. Nearest to the guest are 4 Te at 2.78 to 2.83 Å and 1 Zn at 2.97 Å."}}, "hops": [{"hop": 1, "between": ["A", "C"], "largest_moves": "Hf by 2.2 Å", "r2SCAN_energies_along_it_eV": [0.0, 0.5, 1.61, 1.38, 1.12, 1.07], "is_the_highest": true, "its_moments_or_occupations_change_on_the_way": true}, {"hop": 2, "between": ["C", "D"], "largest_moves": "Hf by 0.6 Å and Te by 0.5 Å", "r2SCAN_energies_along_it_eV": [1.06, 1.08, 1.17, 1.25, 1.24]}], "a_sequence_of_hops_that_repeats": [1, 2, 2, 1], "at_the_highest_saddle": "Nearest to the guest are 3 Zn at 2.73 to 2.90 Å and 3 Te at 2.75 to 2.85 Å."}, "other_spins_with_energies_over_this_lowest_form": [{"unpaired_electrons": 1, "lowest_form_eV": {"r2SCAN": 0.07}, "top_of_its_path_eV": {"r2SCAN": 0.99}}], "r2SCAN_as_relaxed_by_sites_in_the_supercell_eV": {"64": 1.63, "128": 1.61, "64, for the larger cell's form and saddle": 1.63}, "structures": {"about": "The cells are the host's r²SCAN ones. The atoms are those within 4.5 Å of the guest, in Å from it, as r²SCAN relaxed them. The saddle needn't lie beside the lowest form.", "space_group": "F-43m (216)", "conventional_cell_ang": [[6.114, 0.0, 0.0], [0.0, 6.114, 0.0], [0.0, 0.0, 6.114]], "supercell_ang": [[0.0, 12.227, 12.227], [12.227, 0.0, 12.227], [12.227, 12.227, 0.0]], "lowest_form": ["Hf 0.00 0.00 0.00", "Zn 1.62 -1.62 1.61", "Zn 1.62 1.62 -1.62", "Zn -1.62 -1.62 -1.63", "Zn -1.62 1.63 1.62", "Te 0.00 3.09 0.01", "Te 0.00 0.01 3.10", "Te 3.10 0.00 0.00", "Te 0.00 -0.01 -3.10", "Te 0.00 -3.10 -0.01", "Te -3.10 0.00 0.00"], "highest_saddle": ["Hf 0.00 0.00 0.00", "Zn 0.76 -0.89 2.46", "Zn 0.76 2.47 -0.90", "Te 2.56 0.70 0.70", "Te -0.96 -2.61 0.61", "Te -0.96 0.61 -2.61", "Zn -2.54 -0.99 -0.99", "Zn -2.30 2.15 2.15", "Te -0.85 0.69 3.81", "Te -0.85 3.81 0.69", "Te -3.87 0.63 0.63", "Te 2.21 -2.39 -2.39", "Zn 3.87 -0.94 -0.94", "Zn 0.72 -4.00 -0.93", "Zn 0.72 -0.93 -4.00"]}, "notes_on_the_results": {"doubts": ["The search reached its limit of time before it had tried every likely hop, so a lower path is likelier than usual.", "If the spin changes on the way, to 1 unpaired electrons, the barrier in r²SCAN could be as low as 0.99 eV. The crossing between the spins wasn't calculated."]}, "warnings_in_any_run_including_those_set_aside": {"cutoff_below_recommended": "The cutoff of 420 eV is below the recommended 500 eV.", "changed_orbitals": "An atom's p, d or f electrons moved to other orbitals or atoms between two SCF runs.", "neb_electronic_states": "The barrier may be based on energies from two different electronic states.", "neb_end_point": "The last end point has a residual force of 0.0686 eV/Å, so the barrier from this end point is underestimated.", "lost_moment": "An atom or the cell lost its initial magnetic moment.", "changed_spin": "The magnetic moment of an atom or the cell changed by 0.1 Bohr magnetons between two SCF runs.", "barrier_in_doubt": "The barrier may be inaccurate."}, "run_times": ["a first look at one charge, with several r²SCAN relaxations side by side, in our DFT code (65 atoms): 4,884 s on 16 vCPUs (AMD EPYC).", "a stretch of the search, which is many r²SCAN relaxations and elastic bands, in our DFT code, 15 runs (65 to 129 atoms): 529 to 7,630 s each on 32 vCPUs (AMD EPYC).", "r²SCAN single point, in our DFT code, 6 runs (65 atoms): 71 to 144 s each on 16 vCPUs (AMD EPYC).", "r²SCAN single point, at the higher cutoff and on the finer mesh, in our DFT code, 5 runs (129 atoms): 457 to 1,072 s each on 16 vCPUs (AMD EPYC).", "relaxations in r²SCAN and then in HSE06, in our DFT code, 3 runs (65 atoms): 730 to 1,140 s each on 16 vCPUs (AMD EPYC).", "elastic bands in r²SCAN and then in HSE06, with their ends' relaxations, in our DFT code, 3 runs (65 atoms): 2,830 to 6,733 s each on 32 vCPUs (AMD EPYC, Intel Xeon).", "HSE06 single point, in our DFT code (65 atoms): 1,055 s on 16 vCPUs (AMD EPYC).", "relaxations in r²SCAN and then in HSE06, in our DFT code, 2 runs (65 atoms): 1,085 to 1,087 s each on 32 vCPUs (AMD EPYC)."]}